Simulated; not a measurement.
{"formula": "NaSi2N3", "space_group": "Cmc2_1", "property": "spontaneous polarisation and its reversal", "method": {"name": "r²SCAN, by the Berry phase along a path from a relaxed non-polar structure, at 0 K", "program": "The DFT code, with our own scripts for that structure, the path, the branch and the barrier", "known_error": "No measurement tests this route's polarisation, but those of 22 ferroelectric phases were typically 28% from the measured ones in our tests."}, "notes": ["The polarisation by this route is the change from the reference, a non-polar structure halfway to the reversed crystal, on the one branch that the Berry phase follows over 7 points of a path from there to the crystal, which are interpolated and not relaxed. It is the charge that this route carries, and one that moves other atoms, or turns whole molecules, can give another size or the opposite sign.", "The reference was relaxed with its symmetry held, and is given with its own axes, origin and order of sites.", "The reference is the top of the path. Another route could be easier.", "The ideal field comes from the path's steepest slope of the energy against the polarisation, with the whole crystal turning over at once. Real crystals switch at far lower fields, by moving the walls between domains, if they don't break down first.", "Of three far references that were found, DFT was given only the two that a learned potential, PET-OMat, chose after relaxing each itself. No value here is the potential's.", "The remaining notes are on the crystal's structure and ground state.", "The gap in r²SCAN is typically 20 to 30% too narrow, by our tests."], "caution": "Some of these results are doubtful; see the notes after them.", "structure": {"cell": {"a": 9.453, "b": 5.489, "c": 4.875}, "sites": [["Na", "4a", 0, 0.1638, 0], ["Si", "8b", 0.1708, 0.3462, 0.4728], ["N", "4a", 0, 0.2735, 0.5152], ["N", "8b", 0.2192, 0.3747, 0.1253]], "relaxed_in": "r²SCAN", "starting_structure": "a calculated one from the Materials Project"}, "values": {"spontaneous_polarisation_μC_per_cm2": null, "switching_barrier_upper_bound_meV_per_atom": 351, "polar_well_depth_upper_bound_meV_per_atom": null, "ideal_switching_field_upper_bound_MV_per_cm": 177, "polarisation_by_this_route_μC_per_cm2": 61.6, "its_components_along_the_axes_μC_per_cm2": {"c": 61.6}, "quanta_between_branches_μC_per_cm2": {"c": 61.8}, "shifts_along_the_polarisation_Å": {"Na": 0.38, "Si": 0.25, "N1": 0.45, "N2": -0.23}, "reference_band_gap_eV": 3.7, "reference_energy_above_the_crystal_meV_per_atom": 351, "reference_structure": {"space_group": "Cmce", "cell": {"a": 9.538, "b": 5.088, "c": 4.934}, "sites": [["Na", "4a", 0, 0, 0], ["Si", "8d", 0.3252, 0, 0], ["N", "4b", 0.5, 0, 0], ["N", "8e", 0.25, 0.2033, 0.25]]}}, "ground_state": {"method": "r²SCAN", "program": "dft", "energy_above_hull_meV_per_atom": 0, "magnetic_order": "none"}, "notes_on_the_results": {"notes": ["The polarisation is given as this route's and not as the crystal's, since a path with a barrier of over 300 meV per atom doesn't show that a field could reverse the crystal.", "The shifts of the crystal's sites run from the reference to the crystal, and are measured from the mean of the N atoms. The largest shift in any direction is 0.61 Å, of Na.", "The path has a gap at every point that was calculated.", "Another reference, in space group Cmcm, lies 377 meV per atom above the crystal. Its unrelaxed path's barrier is 377 meV per atom. By that route the polarisation would be 124 μC/cm² along −c, since other atoms end in other places, and so more or less charge is carried across the crystal.", "The reference lies so high that it says little of how firmly the crystal is polar, and no depth is given for the polar well.", "The search went on to far references, which take a large shear, or a shift of over 1.2 Å for some atom or 0.56 Å as a root mean square. Their paths' values are printed only for comparison, since a real crystal may well not switch by so long a route.", "A far one, in space group P222_1, lies 677 meV per atom above the crystal. Its unrelaxed path's barrier is 1020 meV per atom, and it carries 0.1 μC/cm².", "A far one, in space group Cmmm, lies 1282 meV per atom above the crystal. It gives no polarisation, since it has no gap, or one under 0.15 eV, in r²SCAN (whose gaps are usually too narrow)."]}, "run_times": {"this_property": ["r²SCAN relaxation, 7 runs (12 atoms): from 6 s (80 k-points, 2 steps) to 25 s (72 k-points, 17 steps) on 4 vCPUs (AMD EPYC), summing to 74 s.", "r²SCAN relaxation (12 atoms, 300 k-points, 6 steps): 10 s on 16 vCPUs (AMD EPYC).", "r²SCAN single point, 4 runs (12 atoms): from 6 s (300 k-points) to 14 s (672 k-points) on 4 vCPUs (AMD EPYC), summing to 40 s.", "r²SCAN single point with band energies, 6 runs (12 atoms): from 7 s (80 k-points, bands at 14 k-points) to 16 s (54 k-points, bands at 93 k-points) on 4 vCPUs (AMD EPYC), summing to 62 s.", "r²SCAN single point with Berry-phase polarisation, 18 runs (12 atoms): from 10 s (5×5×5 k-mesh) to 42 s (7×7×7 k-mesh) on 4 vCPUs (AMD EPYC), summing to 5.6 min.", "r²SCAN single point with Berry-phase polarisation, 6 runs (12 atoms, 7×7×7 k-mesh): 19 to 29 s each on 16 vCPUs (AMD EPYC), summing to 2.1 min.", "The learned potential PET-OMat, screening of polarisation-switching paths (12 atoms, 3 paths): 15 s on 4 vCPUs (AMD EPYC).", "Together these used 72 vCPU-minutes."]}}